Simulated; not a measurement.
{"formula": "C8H16N2O6Zn", "space_group": "P2_1/c", "property": "relaxed structure and formation energy", "method": {"name": "r²SCAN+rVV10", "program": "dft", "known_error": "On molecular and organic crystals with hydrogen in our tests, none with a Hubbard U, it put 14 formation energies 0.1 eV per atom below their measured enthalpies, and made volumes 5% too small, on average. Its competing phases and elements may have used one too. Put on one zero, their energies agreed within 0.13 meV per atom in nine of ten, but about one magnetic run in fifty ended in another state."}, "notes": ["The hull is built from a list of measured and predicted phases of these elements, in the same method. Most of those were relaxed by a learned potential and then loosely by DFT, which in a few left the potential's cell as it was.", "The formation energy leaves out zero-point energy, which matters with so much hydrogen.", "An organic compound can lie far above the hull and still keep, since its bonds change only over high barriers.", "The groups are judged by their atoms' distances, and leave out bonds to metals.", "A label such as H1 counts that element's sites, in the structure's order.", "The formation energy is relative to N₂ molecules, H₂ molecules, hcp Zn, graphite and O₂ molecules.", "Our list of phases has no other structure of this formula, so none was compared.", "The gap in r²SCAN+rVV10 is typically 20 to 30% too narrow, by our tests."], "structure": {"cell": {"a": 6.279, "b": 7.212, "c": 11.704, "beta": 102.9}, "sites": [["N", "4e", 0.3386, 0.1384, 0.0161], ["H", "4e", 0.0404, 0.5838, 0.7281], ["H", "4e", 0.1119, 0.7333, 0.1707], ["H", "4e", 0.2422, 0.0914, 0.4614], ["H", "4e", 0.32, 0.1926, 0.8383], ["H", "4e", 0.355, 0.6453, 0.3637], ["H", "4e", 0.4407, 0.1006, 0.5949], ["H", "4e", 0.4263, 0.0519, 0.192], ["H", "4e", 0.4164, 0.7264, 0.57], ["Zn", "2a", 0, 0, 0], ["C", "4e", 0.1083, 0.1484, 0.6066], ["C", "4e", 0.2941, 0.1688, 0.5435], ["C", "4e", 0.4386, 0.1367, 0.9129], ["C", "4e", 0.4993, 0.0574, 0.1159], ["O", "4e", 0.0376, 0.7279, 0.4077], ["O", "4e", 0.1044, 0.6314, 0.6645], ["O", "4e", 0.1037, 0.0067, 0.6681]], "relaxed_in": "r²SCAN+rVV10", "before_relaxation": {"source": "a measured one from the Crystallography Open Database", "space_group": "P2_1/c", "cell": {"a": 6.367, "b": 7.312, "c": 11.991, "beta": 101.44}, "sites": [["N", "4e", 0.336, 0.1343, 0.0154], ["H", "4e", 0.047, 0.601, 0.7111], ["H", "4e", 0.107, 0.745, 0.1608], ["H", "4e", 0.2516, 0.1064, 0.471], ["H", "4e", 0.3419, 0.1831, 0.8495], ["H", "4e", 0.3821, 0.635, 0.3709], ["H", "4e", 0.4174, 0.1196, 0.5863], ["H", "4e", 0.4286, 0.0528, 0.1794], ["H", "4e", 0.4342, 0.7127, 0.5701], ["Zn", "2a", 0, 0, 0], ["C", "4e", 0.107, 0.1568, 0.6068], ["C", "4e", 0.289, 0.1743, 0.5416], ["C", "4e", 0.4406, 0.1341, 0.9148], ["C", "4e", 0.4925, 0.0568, 0.1124], ["O", "4e", 0.0337, 0.7202, 0.4055], ["O", "4e", 0.0952, 0.6424, 0.6582], ["O", "4e", 0.1023, 0.0183, 0.6665]]}}, "values": {"formation_energy_eV_per_atom": -0.561, "energy_above_hull_meV_per_atom": 118, "cohesive_energy_eV_per_atom": 4.42, "band_gap_eV": 4.67, "gap_is_direct": false, "least_direct_gap_eV": 4.74, "density_g_per_cm3": 1.94, "volume_Å3_per_atom": 7.83, "magnetic_order": "none", "covalent_groups_of_non_metals_per_formula_unit": {"C8H12N2O4": 1, "H2O": 2}, "dimensions_of_bonding": 1, "is_polar": false, "nearest_neighbours_Å": {"H–O": 0.98, "H–C": 1.09, "C–O": 1.25, "N–C": 1.47, "Zn–O": 2.01}, "neighbours": {"N": "3 C (1 at 1.47 and 2 at 1.48 Å) and 1 Zn at 2.32 Å", "H1": "1 O at 0.98 Å, facing 1 O at 1.76 Å (O–H···O 173°)", "H2": "1 O at 0.98 Å, facing 1 O at 1.73 Å (O–H···O 174°)", "H3, H4, H5, H6, H7 and H8": "1 C at 1.09 to 1.10 Å", "Zn": "4 O (2 at 2.01 and 2 at 2.11 Å) and 2 N at 2.32 Å [ZnO₄N₂ octahedron, angles 80 to 100°]", "C1": "2 O at 1.25 and 1.26 Å (123° apart) and 1 C at 1.52 Å", "C2, C3 and C4": "2 H at 1.09 to 1.10 Å (108 to 109° apart), 1 N at 1.47 to 1.48 Å and 1 C at 1.51 to 1.52 Å (N–C–C 111 to 114°)", "O1": "1 C at 1.26 Å and 1 Zn at 2.01 Å (C–O–Zn 119°)", "O2": "2 H at 0.98 Å (108° apart) and 1 Zn at 2.11 Å", "O3": "1 C at 1.25 Å"}, "lowest_mixture_of_other_formulas": [{"formula": "NH3·H2O", "space_group": "Pbca", "share_of_atoms": 0.424, "formation_energy_eV_per_atom": -0.675}, {"formula": "H2O", "space_group": "R-3", "share_of_atoms": 0.273, "formation_energy_eV_per_atom": -1.067, "structure_is_from": "the Materials Project"}, {"formula": "C", "share_of_atoms": 0.242}, {"formula": "ZnO", "space_group": "P6_3mc", "share_of_atoms": 0.061, "formation_energy_eV_per_atom": -1.665, "structure_is_from": "the Materials Project"}], "energy_above_that_mixture_meV_per_atom": 118}, "measured": ["Measured at 291 K: a = 6.367 Å, b = 7.312 Å, c = 11.991 Å and β = 101.44° (Bi, Acta Crystallographica E, 2009; COD 2224169). The relaxed volume is 5.6% smaller. In the measured cell, the relaxed fractional coordinates put every atom but H within 0.12 Å of its measured place, and every H within 0.25 Å. A measured place of H is often rough, above all where it was found with X-rays, which hardly see H and put it too near the atom that it is bonded to."], "notes_on_the_results": {"notes": ["DFT reaches this structure both by itself and after a learned potential has taken the relaxation's first steps. No distortion of lower symmetry was looked for, except any that an order of spins or orbitals brings, so the crystal may be unstable against one.", "Its volume ends 6% smaller than in the measured structure from which it began. The calculation leaves out thermal and zero-point expansion.", "The strongest bonds, judged by their lengths, form chains, and the shortest contact between those is H–O at 1.73 Å. Between atoms other than H it is O–O at 2.71 Å.", "No moments survive from a start with parallel spins.", "The band gap is indirect, from the zone-boundary point k = (0, 0.5, 0.5) to a point near k = (0.5, 0.28, 0). The least direct gap lies at a point near k = (0.27, 0.24, 0.1). Here k is in the reciprocal axes of the conventional cell."]}, "run_times": {"relaxation_and_ground_state": ["The learned potential PET-MAD, first guess at the structure, which DFT may not use (66 atoms): 30 s on 4 vCPUs (AMD EPYC).", "r²SCAN+rVV10 single point, 2 runs (66 atoms, 24 k-points, spin-polarised): 13 to 19 s each on 16 vCPUs (AMD EPYC).", "r²SCAN+rVV10 relaxation, 5 runs (66 atoms): from 13 s (24 k-points, 2 steps) to 36 s (24 k-points, 13 steps) on 16 vCPUs (AMD EPYC), summing to 1.9 min.", "r²SCAN+rVV10 single point with band energies, 3 runs (66 atoms, 24 k-points): from 19 s (bands at 15 k-points) to 25 s (bands at 45 k-points) on 16 vCPUs (AMD EPYC), summing to 68 s.", "Together these used 59 vCPU-minutes."]}}